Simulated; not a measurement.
{"material": "CuAu(101) on BaF₂(110) (fluorite structure)", "family": "metal films on oxides and halides", "design": {"metal": "CuAu(101)", "substrate": "BaF2(110)"}, "interface": "CuAu(101) on BaF₂(110) (fluorite structure)", "metal_structure": "L1₀", "model": "A clean film on a clean face, at 0 K. It is strained to a common cell with at least six of its atoms to a layer, and never to a smaller one or a multiple of that, even where the two lattices match, so it usually meets the face at many different sites. The work of adhesion is the work to part them, or twice the metal's surface energy if that is less. The contact angle follows from it by the Young–Dupré equation.", "method": "r²SCAN+rVV10 with PAW at 450 eV, in the DFT code. The learned potential PET-MAD searched for the face's reconstruction and the film's placing, and DFT relaxed the lowest that it found, with the ceramic's lower half held and the film's outer layers rigid. There is no dipole correction. Each material's crystal and surface energy, and an insulator's band edges, were calculated once beforehand, and aren't among this design's timed runs.", "check_against_measurements": {"summary": "The work of adhesion was compared with published wetting, mostly read at second hand (Harding 1970, Ogino 1973, Li 1992, Gladkikh 2015, and others). Nearly all is of liquid drops, whose works were divided by 0.78, the median ratio of the liquids' measured tensions to the calculated surface energies. On 46 pairs, changes were 0.73 J/m² off, against 0.84 for predicting none, but changes of substrate alone were no better than predicting none, and Fe, Co and Ni on silica came out about 1 J/m² too low. So the least change is supported only for a change of metal. A single contact angle, fitted to all pairs, does better, at 0.60. Pairs that reacted in the laboratory were left out, though some are allowed here, such as Ti on MgO. The angle was not scored, and the height and the barrier are unchecked. Three pairs that were found later, on Y₂O₃ and BaTiO₃, were missed by 0.4 to 0.6 J/m², and leave those figures nearly as they are. Only 16 of the listed crystals were compared, so the rest are unchecked, as are films of Sb, Bi and compounds.", "properties": {"work of adhesion": {"bar": "missed, with an error in a change of 0.73 J/m² where at most 0.45 was allowed, and 73% of signs right where 80% were needed", "least_change_taken_as_resolved": "0.8 J/m²"}}, "failed": {"a work of adhesion's change between two substrates": "an error in a change of 0.68 J/m², against a bar of 0.45 and 0.60 for predicting no change"}}, "warnings": ["The film is perfectly ordered, and none of its elements is let gather at a face. Its contact angle is only formal."], "work_of_adhesion_J_per_m2": 0.41, "work_to_part_J_per_m2": 0.41, "work_to_part_before_sides_relax_J_per_m2": 0.62, "work_to_part_by_PET_MAD_J_per_m2": 0.23, "given_back_as_sides_relax_J_per_m2": {"film": 0.04, "ceramic": 0.16}, "contact_angle_degrees": 135, "metal_surface_energy_J_per_m2": 1.41, "ceramic_surface_energy_mean_of_both_faces_J_per_m2": 0.6, "first_layer_above_highest_ceramic_atom_angstrom": 2.2, "first_layer_to_nearest_ceramic_atom": {"Au–F": {"least_angstrom": 3.32, "mean_angstrom": 3.49, "film_atoms": 8, "film_atoms_near_the_least": 8, "near_means_within_angstrom": 0.35}, "Au–Ba": {"least_angstrom": 3.38, "mean_angstrom": 3.82, "film_atoms": 8, "film_atoms_near_the_least": 4, "near_means_within_angstrom": 0.35}, "Cu–F": {"least_angstrom": 2.01, "mean_angstrom": 3.22, "film_atoms": 8, "film_atoms_near_the_least": 2, "near_means_within_angstrom": 0.35}, "Cu–Ba": {"least_angstrom": 3.41, "mean_angstrom": 3.86, "film_atoms": 8, "film_atoms_near_the_least": 3, "near_means_within_angstrom": 0.35}}, "in_the_top_angstrom_of_a_cell_of_the_bare_face": "2 F and 1 Ba", "area_angstrom2": 107.4, "film_principal_strains": [0.0548, -0.0141], "angle_as_laid_between_film_shortest_in_plane_bond_and_face_shortest_repeat_degrees": 45.3, "k_mesh": [4, 2, 1], "electron_barrier_with_HSE06_edges_eV": 4.1, "ceramic_HSE06_gap_on_its_mesh_eV": 8.87, "barrier_range_over_the_middle_atoms_eV": 0.55, "barrier_definition": "The bulk's HSE06 conduction edge, lined up on the electrostatic potential at the slab's middle atoms, less the slab's r²SCAN+rVV10 Fermi level. The range is the span of those atoms' line-ups. That span is between single sites of a thin, relaxed slab, and isn't the mean's error. In 173 test designs the innermost atoms alone moved the mean by at most about 0.25 eV.", "bulk_HSE06_and_r2SCAN_edges_seconds_on_16_CPUs": 5, "crystals": ["CuAu is indexed in P4/mmm, with a = 2.845 Å, c = 3.533 Å, as DFT relaxed it. It started from the Crystallography Open Database's entry 9004223, which PET-MAD relaxed first."], "structure_relaxed_by_PET_MAD": {"cell_angstrom": [[4.357, 6.162, 0.0], [-13.071, 6.162, 0.0], [0.0, 0.0, 27.228]], "elements": ["F", "F", "F", "F", "Ba", "Ba", "Ba", "Ba", "F", "F", "F", "F", "F", "F", "F", "F", "Ba", "Ba", "Ba", "Ba", "F", "F", "F", "F", "F", "F", "F", "F", "Ba", "Ba", "Ba", "Ba", "F", "F", "F", "F", "F", "F", "F", "F", "Ba", "Ba", "Ba", "Ba", "F", "F", "F", "F", "Cu", "Cu", "Cu", "Cu", "Cu", "Cu", "Cu", "Cu", "Au", "Au", "Au", "Au", "Au", "Au", "Au", "Au", "Cu", "Cu", "Cu", "Cu", "Cu", "Cu", "Cu", "Cu", "Au", "Au", "Au", "Au", "Au", "Au", "Au", "Au", "Cu", "Cu", "Cu", "Cu", "Cu", "Cu", "Cu", "Cu", "Au", "Au", "Au", "Au", "Au", "Au", "Au", "Au", "Cu", "Cu", "Cu", "Cu", "Cu", "Cu", "Cu", "Cu", "Au", "Au", "Au", "Au", "Au", "Au", "Au", "Au"], "positions_angstrom": [[-6.535, 7.587, 5.513], [-2.178, 7.587, 5.513], [-10.891, 7.587, 5.513], [-2.178, 1.425, 5.513], [-8.714, 6.162, 5.547], [-4.357, 6.162, 5.547], [4.356, 6.162, 5.547], [-0.001, 6.162, 5.547], [-6.533, 10.894, 5.5], [-6.533, 4.732, 5.5], [2.181, 4.732, 5.5], [-2.176, 4.732, 5.5], [-8.714, 10.783, 7.596], [-8.714, 4.621, 7.596], [-0.0, 4.621, 7.596], [-4.357, 4.621, 7.596], [-6.535, 9.242, 7.596], [-6.535, 3.081, 7.596], [2.178, 3.081, 7.596], [-2.178, 3.081, 7.596], [-8.714, 7.702, 7.596], [-4.357, 7.702, 7.596], [-0.0, 1.54, 7.596], [-0.0, 7.702, 7.596], [-6.41, 7.685, 9.879], [-2.232, 7.703, 9.87], [-10.864, 7.694, 9.79], [-2.219, 1.556, 9.796], [-8.695, 6.15, 9.842], [-4.329, 6.103, 9.806], [-0.001, -0.005, 9.851], [0.001, 6.214, 9.817], [-6.546, 10.773, 9.798], [-6.475, 4.604, 9.788], [2.083, 4.622, 9.889], [-2.088, 4.611, 9.88], [-8.699, 10.689, 11.929], [-8.683, 4.412, 11.766], [0.001, 4.336, 12.934], [-4.325, 4.564, 11.881], [-6.549, 9.271, 11.918], [-2.114, 9.286, 11.944], [2.238, 3.016, 11.92], [-2.201, 3.034, 11.96], [-8.676, 7.765, 11.897], [-4.235, 7.919, 12.937], [-0.0, 1.731, 11.757], [0.01, 7.741, 11.917], [-20.893, 18.05, 15.141], [-10.469, 11.233, 15.182], [-18.1, 18.847, 15.142], [-14.294, 15.036, 15.22], [-8.806, 16.538, 14.925], [-17.092, 14.168, 14.923], [-11.654, 15.768, 15.228], [-15.492, 19.62, 15.18], [-9.698, 13.78, 15.07], [-12.428, 13.079, 15.05], [-6.964, 14.45, 15.152], [-16.251, 16.872, 15.084], [-15.145, 12.2, 15.093], [-18.985, 16.128, 15.15], [-13.534, 17.601, 15.042], [-21.712, 15.342, 15.068], [-8.236, 13.703, 17.33], [-10.928, 12.935, 17.283], [-18.536, 20.647, 17.323], [-14.723, 16.79, 17.293], [-13.643, 12.174, 17.276], [-17.453, 16.006, 17.308], [-12.031, 17.556, 17.292], [-20.198, 15.224, 17.31], [-9.01, 10.986, 17.346], [-11.75, 10.25, 17.263], [-19.365, 17.958, 17.328], [-15.585, 14.088, 17.269], [-10.067, 15.668, 17.277], [-18.26, 13.337, 17.264], [-12.819, 14.822, 17.381], [-16.634, 18.685, 17.35], [-20.591, 17.08, 19.512], [-10.243, 10.149, 19.512], [-17.868, 17.85, 19.512], [-14.056, 14.0, 19.512], [-8.61, 15.54, 19.512], [-16.778, 13.229, 19.512], [-11.332, 14.77, 19.512], [-15.145, 18.621, 19.512], [-9.426, 12.844, 19.512], [-12.149, 12.074, 19.512], [-19.774, 19.776, 19.512], [-15.962, 15.925, 19.512], [-10.516, 17.465, 19.512], [-18.685, 15.155, 19.512], [-13.239, 16.695, 19.512], [-17.051, 20.546, 19.512], [-7.949, 12.737, 21.728], [-10.672, 11.967, 21.728], [-18.296, 19.669, 21.728], [-14.484, 15.818, 21.728], [-13.395, 11.196, 21.728], [-17.207, 15.048, 21.728], [-11.761, 16.588, 21.728], [-19.93, 14.277, 21.728], [-21.836, 16.203, 21.728], [-7.132, 15.433, 21.728], [-19.113, 16.973, 21.728], [-15.301, 13.122, 21.728], [-9.855, 14.662, 21.728], [-13.667, 18.513, 21.728], [-12.578, 13.892, 21.728], [-16.39, 17.743, 21.728]]}, "structure_relaxed_by_DFT": {"cell_angstrom": [[4.357, 6.162, 0.0], [-13.071, 6.162, 0.0], [0.0, 0.0, 27.228]], "elements": ["F", "F", "F", "F", "Ba", "Ba", "Ba", "Ba", "F", "F", "F", "F", "F", "F", "F", "F", "Ba", "Ba", "Ba", "Ba", "F", "F", "F", "F", "F", "F", "F", "F", "Ba", "Ba", "Ba", "Ba", "F", "F", "F", "F", "F", "F", "F", "F", "Ba", "Ba", "Ba", "Ba", "F", "F", "F", "F", "Cu", "Cu", "Cu", "Cu", "Cu", "Cu", "Cu", "Cu", "Au", "Au", "Au", "Au", "Au", "Au", "Au", "Au", "Cu", "Cu", "Cu", "Cu", "Cu", "Cu", "Cu", "Cu", "Au", "Au", "Au", "Au", "Au", "Au", "Au", "Au", "Cu", "Cu", "Cu", "Cu", "Cu", "Cu", "Cu", "Cu", "Au", "Au", "Au", "Au", "Au", "Au", "Au", "Au", "Cu", "Cu", "Cu", "Cu", "Cu", "Cu", "Cu", "Cu", "Au", "Au", "Au", "Au", "Au", "Au", "Au", "Au"], "positions_angstrom": [[-6.535, 7.587, 5.513], [-2.178, 7.587, 5.513], [-10.891, 7.587, 5.513], [-2.178, 1.425, 5.513], [-8.714, 6.162, 5.547], [-4.357, 6.162, 5.547], [4.356, 6.162, 5.547], [-0.001, 6.162, 5.547], [-6.533, 10.894, 5.5], [-6.533, 4.732, 5.5], [2.181, 4.732, 5.5], [-2.176, 4.732, 5.5], [-8.714, 10.783, 7.596], [-8.714, 4.621, 7.596], [0.0, 4.621, 7.596], [-4.357, 4.621, 7.596], [-6.535, 9.242, 7.596], [-6.535, 3.081, 7.596], [2.178, 3.081, 7.596], [-2.178, 3.081, 7.596], [-8.714, 7.702, 7.596], [-4.357, 7.702, 7.596], [0.0, 1.54, 7.596], [0.0, 7.702, 7.596], [-6.406, 7.685, 9.866], [-2.243, 7.708, 9.861], [-10.86, 7.692, 9.776], [-2.227, 1.551, 9.779], [-8.696, 6.152, 9.829], [-4.327, 6.105, 9.814], [-0.004, -0.005, 9.838], [-0.005, 6.215, 9.817], [-6.554, 10.779, 9.779], [-6.472, 4.611, 9.773], [2.068, 4.625, 9.88], [-2.084, 4.607, 9.872], [-8.704, 10.696, 11.881], [-8.692, 4.387, 11.681], [-0.01, 4.326, 12.905], [-4.324, 4.557, 11.852], [-6.556, 9.269, 11.914], [-2.124, 9.294, 11.947], [2.237, 3.02, 11.923], [-2.201, 3.024, 11.96], [-8.683, 7.759, 11.863], [-4.246, 7.921, 12.883], [-0.001, 1.756, 11.68], [-0.001, 7.749, 11.882], [-20.923, 18.145, 15.146], [-10.516, 11.31, 15.182], [-18.127, 18.923, 15.142], [-14.33, 15.113, 15.229], [-8.822, 16.614, 14.912], [-17.15, 14.21, 14.892], [-11.699, 15.867, 15.234], [-15.51, 19.713, 15.184], [-9.738, 13.862, 15.087], [-12.46, 13.141, 15.056], [-6.996, 14.531, 15.166], [-16.288, 16.904, 15.102], [-15.176, 12.264, 15.101], [-19.014, 16.171, 15.164], [-13.581, 17.677, 15.048], [-21.74, 15.411, 15.09], [-8.253, 13.727, 17.312], [-10.941, 12.952, 17.271], [-18.544, 20.674, 17.31], [-14.733, 16.81, 17.28], [-13.653, 12.196, 17.258], [-17.468, 16.032, 17.296], [-12.05, 17.576, 17.276], [-20.213, 15.246, 17.299], [-9.024, 11.014, 17.318], [-11.766, 10.275, 17.252], [-19.377, 17.983, 17.304], [-15.598, 14.108, 17.255], [-10.087, 15.693, 17.259], [-18.271, 13.358, 17.251], [-12.831, 14.837, 17.351], [-16.642, 18.702, 17.32], [-20.579, 17.042, 19.46], [-10.232, 10.11, 19.46], [-17.856, 17.812, 19.46], [-14.044, 13.961, 19.46], [-8.598, 15.501, 19.46], [-16.767, 13.191, 19.46], [-11.321, 14.731, 19.46], [-15.133, 18.582, 19.46], [-9.415, 12.805, 19.46], [-12.138, 12.035, 19.46], [-19.762, 19.737, 19.46], [-15.95, 15.886, 19.46], [-10.504, 17.427, 19.46], [-18.673, 15.116, 19.46], [-13.227, 16.656, 19.46], [-17.039, 20.507, 19.46], [-7.937, 12.698, 21.676], [-10.66, 11.928, 21.676], [-18.285, 19.63, 21.676], [-14.472, 15.779, 21.676], [-13.383, 11.158, 21.676], [-17.196, 15.009, 21.676], [-11.749, 16.549, 21.676], [-19.918, 14.238, 21.676], [-21.825, 16.164, 21.676], [-7.12, 15.394, 21.676], [-19.102, 16.934, 21.676], [-15.289, 13.083, 21.676], [-9.843, 14.624, 21.676], [-13.656, 18.474, 21.676], [-12.566, 13.853, 21.676], [-16.379, 17.704, 21.676]]}, "notes_on_the_results": {"warnings": ["The ceramic's top, from which the height is taken, is at its highest F, and 1.00 Å above the bare face's. Of the atoms in its outer 1 Å, 2 of 8 F have risen by 0.98 to 1.00 Å, 2 of 4 Ba have risen by 0.10 to 0.12 Å and 2 of 8 F have sunk by 0.22 Å. The rest have kept their heights within 0.1 Å."]}, "run_times": ["search of a film's placings with PET-MAD (112 atoms): 79 s on 16 vCPUs (Intel Xeon).", "r²SCAN+rVV10 relaxation of a slab, 5 runs (48 to 112 atoms): 70 to 544 s each on 16 vCPUs (AMD EPYC, Intel Xeon).", "r²SCAN+rVV10 levels of a slab (112 atoms): 99 s on 16 vCPUs (AMD EPYC)."]}